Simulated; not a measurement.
{"formula": "Ag2CdSnSe2S2", "space_group": "C2", "property": "Pockels effect", "method": {"name": "r²SCAN perturbation theory for χ⁽²⁾, the Raman tensors and the Born charges, and r²SCAN+rVV10 finite displacements for the vibrations at Γ, in a clamped cell at 0 K and at low optical frequency", "program": "The DFT code, with our own scripts for combining those by Veithen, Gonze and Ghosez's formula", "known_error": "The error of these figures isn't known, since our tests against measurement counted no such run."}, "notes": ["Where a cation has a lone pair, as Pb, Bi and Sn can, r²SCAN can greatly overstate the polar distortion, as it did in PbTiO₃ and Sn₂P₂S₆.", "The values leave out spin–orbit coupling.", "The remaining notes are on the crystal's structure and ground state.", "r²SCAN+rVV10 puts Cu's and Ag's filled d levels too high, so such a compound's gap is typically 0.6 to 1.1 eV too narrow, and can close."], "caution": "Some of these results are doubtful; see the notes after them.", "values": {"largest_r_pm_per_V": null, "largest_n3r_pm_per_V": null, "largest_n3r_over_the_permittivity_along_the_field_pm_per_V": null}, "structure": {"cell": {"a": 13.42, "b": 5.813, "c": 5.84, "beta": 115.35}, "sites": [["Ag", "4c", 0.2498, 0, 0.2867], ["Cd", "2a", 0, 0.5089, 0], ["Sn", "2b", 0, 0.0143, 0.5], ["Se", "4c", 0.1295, 0.7674, 0.867], ["S", "4c", 0.1168, 0.2491, 0.372]], "relaxed_in": "r²SCAN+rVV10", "starting_structure": "a calculated one from the Open Quantum Materials Database"}, "ground_state": {"method": "r²SCAN+rVV10", "program": "dft", "energy_above_hull_meV_per_atom": 20, "magnetic_order": "none"}, "notes_on_the_results": {"notes": ["This run failed a check, so its figures are only in these notes, as calculated, and aren't given as values. In r²SCAN+rVV10 the least direct gap is only 0.40 eV, under our limit of 0.7 eV, below which a response of third order depends strongly on the gap, and may not be converged.", "The electrons' response keeps r²SCAN's own gap, which is about 0.4 eV on its k-mesh, though a mesh can miss the band edges. The cell is clamped, as above its acoustic resonances, so the part that a piezoelectric strain adds is left out.", "r in pm/V, with its electrons' and its ions' parts in brackets, and x along a, y along b and z normal to both: r₅₂ = +3.34 (+0.70, +2.64), r₃₂ = +3.18 (+1.11, +2.07), r₄₃ = +2.92 (+1.15, +1.77), r₁₂ = −2.54 (+0.27, −2.80), r₄₁ = +2.39 (+0.73, +1.66), r₂₂ = +1.88 (+0.86, +1.02), and the other independent entries are smaller.", "The largest coefficient for any polarisation of the light and direction of the field is 5.15 pm/V, for light polarised at θ = 40° from z and φ = 60° from x, and a field at θ = 53° from z and φ = 69° from x. The clamped permittivity along that field is 11.2.", "Of that coefficient, taken as positive, the electrons give +1.91 pm/V and the ions +3.24. The ions' largest parts come from the vibrations at 209 cm⁻¹ (−1.53 pm/V, with its kinetic energy 74% on Se and 23% on Sn), 322 cm⁻¹ (+1.32 pm/V, with 89% on S and 10% on Sn) and 149 cm⁻¹ (+1.30 pm/V, with 70% on Se and 20% on Ag).", "The electrons' refractive index n at low frequency is 2.792 for light polarised at θ = 51° from z and φ = 180° from x; 2.813 along b; 2.861 at θ = 39° from z and φ = 0° from x (x lies along a, and z is normal to a and b). A field E changes the refractive index n by −n³rE/2.", "The product n³r reaches 118 pm/V, for about the same light and field as r.", "The ratio of n³r to the clamped permittivity along the field reaches 10.6 pm/V, for about the same light and field as r."]}, "run_times": {"this_property": ["r²SCAN DFPT Raman tensors and χ⁽²⁾ with their ground state (8 atoms, 4×4×4 k-mesh, 9×9×9 k-mesh for the density and further k-points of its own for the field's response): 31 min on 16 vCPUs (AMD EPYC).", "r²SCAN+rVV10 finite-difference Γ-point phonons with their ground state (8 atoms, 200 k-points): 5.4 min on 16 vCPUs (AMD EPYC).", "r²SCAN DFPT permittivity and Born charges with their ground state (8 atoms, 200 k-points, further k-points of its own for the field's response): 8 s on one H100 GPU.", "Together these used 9.7 vCPU-hours and 8 s of an H100."]}}